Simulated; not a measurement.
{"formula": "Ga4CO4", "space_group": "Cmc2_1", "property": "spin–orbit splittings at the band edges", "method": {"name": "r²SCAN with spin–orbit coupling", "program": "dft", "known_error": "In our tests on 11 semiconductors with no atom heavier than tellurium, r²SCAN's split-off energies were typically 5% under the measured ones (in Carrier and Wei, arXiv:cond-mat/0403409), while its gaps are usually too narrow, and its spin splittings have had only one test against measurement (Sakano et al., arXiv:1205.3005)."}, "notes": ["The bands, and so the gap, were made self-consistent with spin–orbit coupling, with no atom moved.", "The remaining notes are on the crystal's structure and ground state.", "The gap in r²SCAN is typically 20 to 30% too narrow, by our tests."], "values": {"r²SCAN_gap_without_the_coupling_eV": 3.25, "r²SCAN_gap_with_the_coupling_eV": 3.25, "valence_top_at": "Γ", "conduction_bottom_at": "Γ", "valence_spin_splitting_meV": 0, "valence_spin_splitting_coefficient_α_eV_Å": "under 0.05", "conduction_spin_splitting_meV": 0, "conduction_spin_splitting_coefficient_α_eV_Å": "under 0.05"}, "structure": {"cell": {"a": 5.952, "b": 8.778, "c": 9.356}, "sites": [["Ga", "4a", 0, 0.061, 0], ["Ga", "4a", 0, 0.3967, 0.0773], ["Ga", "8b", 0.2346, 0.3302, 0.7834], ["C", "4a", 0, 0.1967, 0.1688], ["O", "4a", 0, 0.1886, 0.8351], ["O", "4a", 0, 0.436, 0.6932], ["O", "8b", 0.2436, 0.069, 0.4615]], "relaxed_in": "r²SCAN", "starting_structure": "a guess, made by putting other elements into another crystal's structure, and relaxing or resizing it with learned potentials"}, "ground_state": {"method": "r²SCAN", "program": "dft", "energy_above_hull_meV_per_atom": 62, "magnetic_order": "none"}, "notes_on_the_results": {"notes": ["Without the coupling, neither edge is a threefold level that lies clear of the other bands, so no split-off energy is given.", "Spins at the valence edge: the band's two branches lie within 1 meV of each other. Near Γ they have no splitting that is linear in k, or one with a coefficient under 0.05 eV Å. The fit gives about 0.021, which is too small to be resolved here.", "Spins at the conduction edge: the band's two branches lie within 1 meV of each other. Near Γ they have no splitting that is linear in k, or one with a coefficient under 0.05 eV Å. The fit gives about 0.005, which is too small to be resolved here."]}, "run_times": {"this_property": ["r²SCAN+SOC single point with band energies (18 atoms, 48 k-points, with a search for the band edges over many further k-points): 55 s on 16 vCPUs (AMD EPYC)."]}}